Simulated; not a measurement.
{"formula": "Ag5(AsO4)F2", "space_group": "Amm2", "property": "second-order optical susceptibility", "method": {"name": "r²SCAN perturbation theory to third order, for the electrons at low frequency with the ions held", "program": "The DFT code, with our own scripts for the figures over directions", "known_error": "The error of these figures isn't known, since our tests against measurement counted no such run."}, "notes": ["The response has local fields but no excitons, and keeps r²SCAN's own gap, which is about 0.1 eV on its k-mesh, though a mesh can miss the band edges.", "A direction in square brackets is a lattice vector's.", "The remaining notes are on the crystal's structure and ground state.", "r²SCAN puts Cu's and Ag's filled d levels too high, so such a compound's gap is typically 0.8 to 1.5 eV too narrow, and can close."], "caution": "Some of these results are doubtful; see the notes after them.", "structure": {"cell": {"a": 6.999, "b": 8.876, "c": 5.589}, "sites": [["Ag", "2a", 0, 0, 0], ["Ag", "8f", 0.2524, 0.1676, 0.3994], ["As", "2b", 0.5, 0, 0.8868], ["O", "4c", 0.3073, 0, 0.0715], ["O", "4e", 0.5, 0.1576, 0.7152], ["F", "4d", 0, 0.1876, 0.6691]], "relaxed_in": "r²SCAN", "starting_structure": "a calculated one from the Alexandria database"}, "values": {"powder_d_pm_per_V": null, "largest_d_with_pump_and_harmonic_polarised_alike_pm_per_V": null}, "ground_state": {"method": "r²SCAN", "program": "dft", "energy_above_hull_meV_per_atom": 24, "magnetic_order": "none"}, "notes_on_the_results": {"notes": ["This run failed a check, so its figures are only in these notes, as calculated, and aren't given as values. In r²SCAN the gap is only 0.09 eV, under our limit of 0.3 eV, below which a response of third order may be far off. In r²SCAN the least direct gap is only 0.33 eV, under our limit of 0.7 eV, below which a response of third order depends strongly on the gap, and may not be converged.", "d = χ⁽²⁾/2 in pm/V, with x, y and z along a, b and c: d₃₁ = −32.7, d₃₂ = +27.3, d₃₃ = −16.7, and symmetry gives the rest.", "Kurtz and Perry's root mean square over orientations, as for a powder, is 26.7 pm/V. With the pump and its harmonic polarised alike, d reaches 41.5 pm/V, along [101].", "The electrons' refractive index at low frequency is 2.191 for light polarised along a, 2.146 along b and 2.221 along c. Miller's ratio, the powder's d over the cube of the mean susceptibility of 3.78, is 0.494 pm/V. The run bounds its own numerical error at 0.21 pm/V in an entry of d."]}, "run_times": {"this_property": ["r²SCAN DFPT Raman tensors and χ⁽²⁾ with their ground state (12 atoms, 100 k-points, 384-point k-mesh for the density and further k-points of its own for the field's response): 15 min on 16 vCPUs (Intel Xeon)."]}}